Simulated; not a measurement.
{"material": "amorphous Si₈₈Zr₁₂ oxynitride with 83% N", "family": "silicate glasses and oxynitrides", "design": {"base": "Si", "second": "Zr", "second_percent": 12, "third": null, "third_percent": 0, "fourth": null, "fourth_percent": 0, "nitrogen": 83}, "nominal_atomic_percent": {"N": 48.61, "O": 9.96, "Si": 36.46, "Zr": 4.97}, "method": "One cell of this glass, which learned potentials quenched from the melt and DFT then relaxed. One cell's values scatter about the glass's. Springs kept the hot anions from pairing. So fast a quench leaves more disorder than a real glass has, and the composition may really crystallise or unmix. VASP then calculated the cells in r²SCAN+rVV10 at one k-point, without spin. A cell counts as relaxed if no force is over 0.15 eV/Å. A learned potential proposes how the ions follow a strain or a field, and directions in which it slides are pinned. That can leave one cell's modulus a fifth too high. The moduli are Voigt's averages, an upper bound. Neighbours are counted within 1.32 times the cation's usual distance to its three nearest anions, and their means are over the cations. The mean bond length averages each kind of bond's median. The formation energy is from the elements' crystals and molecules, whose runs had their own cutoff and k-meshes, with no correction. The electrons' responses are plain r²SCAN's. The spectrum is of independent electrons on a finer mesh, with the empty bands raised by HSE06's shift. Tauc's line is fitted where α is 30,000 to 200,000 per cm, and no gap is given where it ends well below the cells' lowest transitions. The index is at 633 nm, from ε∞ in a finite field, with that spectrum's dispersion.", "check_against_measurements": {"summary": "Against measurements on dense films and bulk glasses of oxides and oxynitrides, this method's mean error, and its root-mean-square error in a change, were: density 1% low and 5% (45 cases); Young's modulus 18% low and 21% (29 cases); index 1% high and 3% (34 cases); dielectric constant κ 3% low and 37% (76 cases); Tauc gap 13% low and 23% (31 cases, and 1 with no value). Over amorphous materials of all sorts, they were 1% high and 2% for 50 bond lengths, and 1% high and 13% for 53 coordination numbers. No formation energy or thermal conductivity was compared.", "properties": {"density": {"bar": "met", "least_change_taken_as_resolved": "12%"}, "Young's modulus": {"bar": "missed, with an error in a change of 21% (23% among films), against a bar of 11% and 64% for predicting no change", "least_change_taken_as_resolved": "26%"}, "refractive index": {"bar": "missed, with an error in a change of 4.1% among films, against a bar of 3.5% and 19% for predicting no change", "least_change_taken_as_resolved": "7%"}, "dielectric constant κ": {"bar": "missed, with an error in a change of 37% (45% among films), against a bar of 15% and 90% for predicting no change", "least_change_taken_as_resolved": "45%"}, "Tauc gap": {"bar": "missed, with an error in a change of 23%, against a bar of 9% and 39% for predicting no change", "least_change_taken_as_resolved": "26%"}, "mean bond length": {"bar": "missed, with an error in a change of 2.7% among films, against a bar of 2% and 22% for predicting no change", "least_change_taken_as_resolved": "4%"}, "mean coordination number": {"bar": "missed, with an error in a change of 13% (15% among films), against a bar of 10% and 69% for predicting no change", "least_change_taken_as_resolved": "17%"}}}, "atoms_in_the_cell": {"N": 48, "O": 10, "Si": 36, "Zr": 5}, "density_g_per_cm3": 3.374, "youngs_modulus_gpa": 225.148, "mean_coordination": 4.195, "mean_bond_length_angstrom": 1.799, "formation_energy_ev_per_atom": -1.424, "static_dielectric_constant": 9.247, "refractive_index": 2.075, "tauc_gap_ev": 3.975, "bulk_modulus_gpa": 148.848, "shear_modulus_gpa": 90.211, "electronic_dielectric_constant": 4.157, "hse06_gap_between_levels_at_gamma_ev": 3.956, "failures": [], "structure_from_the_learned_potential": {"cubic_cell_side_angstrom": 10.424, "positions_angstrom": {"N": [[3.725, 9.064, 8.235], [3.336, 9.374, 5.337], [7.34, 1.095, 8.455], [9.39, 1.471, 0.744], [6.823, 7.838, 1.59], [5.857, 9.256, 9.822], [7.851, 5.208, 1.45], [8.478, 0.171, 2.914], [3.112, 6.451, 7.481], [9.208, 7.286, 2.87], [5.957, 4.923, 6.376], [2.331, 3.408, 3.252], [7.292, 9.247, 7.483], [5.908, 10.396, 2.191], [1.518, 8.232, 3.724], [1.087, 2.259, 9.429], [1.49, 1.683, 1.56], [3.303, 3.542, 8.15], [7.733, 7.076, 5.843], [4.475, 6.828, 10.034], [0.106, 6.64, 5.341], [9.709, 7.386, 7.965], [2.526, 0.981, 7.134], [8.973, 4.848, 9.33], [3.068, 6.086, 4.092], [10.169, 2.898, 7.163], [10.021, 6.697, 0.297], [7.048, 2.754, 2.503], [9.128, 0.948, 5.813], [4.345, 8.252, 3.042], [5.331, 7.436, 5.637], [7.247, 6.835, 9.349], [4.595, 1.23, 8.977], [2.816, 4.216, 0.392], [7.126, 2.675, 5.409], [1.315, 8.934, 6.872], [2.4, 6.847, 1.398], [9.825, 2.591, 3.399], [8.898, 4.993, 6.843], [1.177, 4.856, 8.473], [0.909, 0.647, 4.209], [10.297, 10.03, 8.957], [8.217, 9.601, 0.175], [0.723, 9.379, 1.025], [6.786, 5.646, 3.63], [3.511, 9.898, 0.537], [2.986, 0.018, 2.823], [4.764, 4.747, 1.82]], "O": [[4.368, 2.128, 1.846], [2.227, 4.545, 5.851], [9.656, 9.055, 4.796], [6.473, 1.667, 0.344], [4.517, 3.699, 4.574], [0.003, 3.938, 1.011], [4.992, 2.139, 6.587], [1.671, 7.817, 9.411], [6.139, 3.558, 9.0], [6.164, 9.642, 5.13]], "Si": [[2.543, 4.868, 7.428], [6.118, 7.639, 10.374], [7.416, 9.525, 1.789], [3.355, 7.475, 8.783], [3.713, 5.706, 0.734], [10.026, 4.333, 8.011], [3.762, 1.983, 7.693], [2.804, 9.747, 6.951], [6.532, 4.464, 2.346], [10.228, 7.737, 4.033], [2.069, 3.624, 9.378], [3.058, 4.44, 4.412], [1.1, 2.127, 3.204], [8.965, 6.721, 9.35], [2.852, 7.303, 2.979], [4.786, 8.698, 4.673], [9.785, 10.244, 0.175], [2.113, 9.846, 4.111], [0.35, 2.399, 0.495], [4.387, 10.035, 9.499], [2.075, 0.069, 1.35], [0.464, 8.588, 8.264], [9.338, 5.057, 0.62], [1.037, 7.646, 0.602], [3.459, 3.461, 1.836], [8.657, 1.838, 2.34], [5.65, 3.4, 5.712], [4.337, 9.706, 2.08], [7.3, 9.878, 9.076], [6.385, 6.113, 5.225], [6.15, 1.97, 9.253], [9.256, 6.605, 6.441], [7.77, 6.648, 2.467], [5.907, 1.654, 1.831], [6.722, 8.359, 6.241], [9.595, 0.172, 4.342]], "Zr": [[0.417, 1.078, 7.499], [2.064, 7.085, 5.705], [7.018, 5.07, 8.17], [9.075, 3.128, 5.397], [7.16, 0.788, 6.401]]}}, "structure_relaxed_by_dft": {"cubic_cell_side_angstrom": 10.421, "positions_angstrom": {"N": [[3.716, 9.066, 8.229], [3.334, 9.372, 5.328], [7.36, 1.1, 8.465], [9.407, 1.461, 0.75], [6.787, 7.822, 1.575], [5.86, 9.257, 9.814], [7.868, 5.205, 1.475], [8.485, 0.173, 2.918], [3.088, 6.456, 7.465], [9.147, 7.377, 2.863], [5.952, 4.928, 6.397], [2.335, 3.41, 3.257], [7.275, 9.26, 7.474], [5.917, 10.384, 2.205], [1.503, 8.228, 3.722], [1.105, 2.234, 9.43], [1.518, 1.703, 1.558], [3.312, 3.537, 8.138], [7.739, 7.077, 5.821], [4.454, 6.829, 10.022], [0.096, 6.627, 5.315], [9.711, 7.363, 7.953], [2.526, 0.987, 7.126], [8.973, 4.867, 9.337], [3.061, 6.091, 4.084], [10.122, 2.88, 7.205], [10.024, 6.703, 0.304], [7.049, 2.748, 2.512], [9.125, 0.966, 5.811], [4.341, 8.247, 3.038], [5.334, 7.442, 5.636], [7.236, 6.831, 9.341], [4.605, 1.227, 8.971], [2.824, 4.205, 0.387], [7.133, 2.696, 5.406], [1.321, 8.924, 6.856], [2.391, 6.845, 1.391], [9.831, 2.594, 3.395], [8.897, 4.978, 6.838], [1.181, 4.84, 8.469], [0.902, 0.644, 4.193], [10.295, 10.011, 8.954], [8.222, 9.585, 0.182], [0.738, 9.385, 1.014], [6.768, 5.649, 3.632], [3.516, 9.9, 0.533], [2.987, 0.008, 2.82], [4.77, 4.733, 1.811]], "O": [[4.369, 2.117, 1.856], [2.204, 4.561, 5.844], [9.663, 9.066, 4.828], [6.479, 1.649, 0.358], [4.51, 3.715, 4.596], [0.002, 3.934, 1.001], [5.01, 2.125, 6.575], [1.662, 7.81, 9.395], [6.134, 3.547, 8.998], [6.166, 9.65, 5.129]], "Si": [[2.544, 4.86, 7.424], [6.103, 7.636, 10.355], [7.422, 9.497, 1.795], [3.35, 7.477, 8.769], [3.711, 5.7, 0.736], [10.02, 4.336, 8.027], [3.775, 1.979, 7.686], [2.804, 9.749, 6.941], [6.535, 4.457, 2.352], [10.201, 7.75, 4.035], [2.074, 3.611, 9.373], [3.052, 4.449, 4.41], [1.106, 2.126, 3.202], [8.958, 6.733, 9.352], [2.847, 7.306, 2.969], [4.785, 8.694, 4.666], [9.787, 10.23, 0.181], [2.109, 9.841, 4.106], [0.359, 2.393, 0.494], [4.389, 10.031, 9.493], [2.083, 0.077, 1.344], [0.457, 8.578, 8.242], [9.341, 5.067, 0.626], [1.041, 7.652, 0.602], [3.453, 3.446, 1.832], [8.662, 1.838, 2.338], [5.655, 3.41, 5.72], [4.345, 9.701, 2.077], [7.309, 9.871, 9.072], [6.383, 6.111, 5.236], [6.159, 1.958, 9.263], [9.247, 6.588, 6.426], [7.738, 6.656, 2.473], [5.909, 1.644, 1.845], [6.728, 8.358, 6.23], [9.585, 0.181, 4.349]], "Zr": [[0.425, 1.074, 7.524], [2.053, 7.073, 5.697], [7.032, 5.05, 8.181], [9.081, 3.129, 5.399], [7.142, 0.805, 6.405]]}}, "run_times": ["melt and quench on the learned potential PET-MAD-S 1.6 (with VASP's single points, to correct its pressure), 6 runs (99 to 101 atoms): 5,322 to 7,425 s each on 4 vCPUs (AMD EPYC).", "r²SCAN+rVV10 relaxation in VASP, 6 runs (99 to 101 atoms): 216 to 394 s each on 16 vCPUs (AMD EPYC, Intel Xeon).", "r²SCAN response to a field in VASP, 4 runs (99 atoms): 859 to 1,287 s each on 16 vCPUs (AMD EPYC, Intel Xeon).", "r²SCAN+rVV10 force constants in VASP, 4 runs (99 atoms): 290 to 582 s each on 16 vCPUs (AMD EPYC, Intel Xeon).", "r²SCAN+rVV10 elastic constants in VASP, 6 runs (99 to 101 atoms): 507 to 1,079 s each on 16 vCPUs (AMD EPYC, Intel Xeon).", "HSE06 levels in VASP, 4 runs (99 atoms): 102 to 142 s each on 16 vCPUs (AMD EPYC).", "r²SCAN optical spectrum in VASP, 4 runs (99 atoms): 390 to 668 s each on 16 vCPUs (AMD EPYC, Intel Xeon)."]}